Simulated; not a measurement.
{"formula": "Yb2S3", "space_group": "Pnma", "property": "electric field gradients and quadrupole couplings", "method": {"name": "r²SCAN", "program": "dft", "known_error": "In our tests on 74 crystals, none a known magnet or with a U, 83 quadrupole couplings lay typically 10% from the measured ones, but small ones can be far off, and in four salts with nearly degenerate d orbitals Fe's Mössbauer splittings were mostly 1.6 to 3 times too large."}, "notes": ["The gradients are for atoms at rest. Vzz is the tensor's principal value of largest size. A coupling is the size of eQVzz/h, for the isotope's tabulated quadrupole moment Q (Stone, IAEA, INDC(NDS)-0833, 2021). A site's number counts its element's sites in the structure's order.", "Spin–orbit coupling is left out, which can move the gradients at and beside Yb. In our tests it moved some heavy elements' by next to nothing, and Bi's in Bi₂Se₃ by over half.", "The gradients are those of the magnetic state, whose order, uneven filling of the orbitals or slight distortion can give a site a gradient or an asymmetry that the structure's symmetry forbids. Where it makes a site's atoms differ, the largest is given. An NQR line leaves out the hyperfine field of that order, which would split it.", "The remaining notes are on the crystal's structure and ground state.", "r²SCAN binds trivalent Yb too weakly, by about 0.6 eV for each Yb atom beyond its usual error, and divalent YbCl₂ by 0.4, in our tests against measurement. It also puts Yb's filled 4f levels too high, which narrows the gap of a compound of divalent Yb or closes it.", "r²SCAN can give a metal moments that are too large, or that the real one lacks, and can choose the wrong order."], "caution": "Some of these results are doubtful; see the notes after them.", "structure": {"cell": {"a": 10.541, "b": 3.834, "c": 10.369}, "sites": [["Yb", "4c", -0.0065, 0.25, 0.1875], ["Yb", "4c", 0.3128, 0.25, -0.0044], ["S", "4c", 0.0478, 0.25, 0.6298], ["S", "4c", 0.2306, 0.25, 0.3062], ["S", "4c", 0.3783, 0.25, 0.557]], "relaxed_in": "r²SCAN", "starting_structure": "a calculated one from the Materials Project"}, "values": {"sites": {"Yb1": {"Vzz_1e21_V_per_m2": null}, "Yb2": {"Vzz_1e21_V_per_m2": null}, "S1": {"Vzz_1e21_V_per_m2": -1.48, "asymmetry": 0.34, "Vzz_axis": "at 83° to its shortest bond (to Yb)", "isotope": "33S", "quadrupole_coupling_size_MHz": 2.48, "highest_NQR_line_MHz": 1.26}, "S2": {"Vzz_1e21_V_per_m2": 3.07, "asymmetry": 0.3, "Vzz_axis": "towards a neighbouring S", "isotope": "33S", "quadrupole_coupling_size_MHz": 5.15, "highest_NQR_line_MHz": 2.62}, "S3": {"Vzz_1e21_V_per_m2": 1.48, "asymmetry": 0.48, "Vzz_axis": "at 50° to its shortest bond (to Yb)", "isotope": "33S", "quadrupole_coupling_size_MHz": 2.48, "highest_NQR_line_MHz": 1.29}}}, "ground_state": {"method": "r²SCAN", "program": "dft", "energy_above_hull_meV_per_atom": 77, "magnetic_order": "antiferromagnetic", "kind_of_order_is_decided_in_this_method": false}, "notes_on_the_results": {"notes": ["In 10²¹ V/m², Vzz comes out as +5.63 (asymmetry 0.56) at Yb1 and −5.87 (asymmetry 0.40) at Yb2. That isn't given as a value, since the f shell may be partly filled, and this calculation can't be relied on for which of its orbitals are filled.", "By Löwdin's projections, S1's p orbital along the axis of Vzz holds 1.56 electrons, and the two across it 1.55 each on average; S2's p orbital along the axis of Vzz holds 1.48 electrons, and the two across it 1.56 each on average; S3's p orbital along the axis of Vzz holds 1.50 electrons, and the two across it 1.55 each on average. These counts move charge from anions to cations, so they compare only between sites with like neighbours, and to about 0.03 electron. In our tests an imbalance of under 0.2 electron followed the gradient poorly.", "The remaining notes are on the crystal's structure and ground state.", "The crystal's relaxation moved far from the starting structure.", "The magnetic order is undecided, since the lowest states are too close to rank with confidence.", "With an open 4f shell on Yb, the crystal may really have a gap: in our tests r²SCAN left none in NaYbS₂, to which HSE06 gave 2.2 eV."]}, "run_times": {"this_property": ["r²SCAN single point with electric field gradients, with its SCF unconverged (40 atoms, 128 k-points, spin-polarised): 25 min on 16 vCPUs (AMD EPYC).", "r²SCAN single point with electric field gradients, 2 runs (40 atoms, spin-polarised): 9.0 min (72 k-points) and 23 min (128 k-points) on 16 vCPUs (AMD EPYC).", "r²SCAN single point (40 atoms, 120 k-points, spin-polarised): 18 min on 16 vCPUs (AMD EPYC).", "Together these used 20 vCPU-hours."]}}